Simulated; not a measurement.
{"what": "the P 2p, Si 2p and O 1s XPS lines at a defect", "defect": "a dangling bond on Si, backed by one Ge, one O and one Si", "passivant": "P in place of the Si", "place": "0.6 Å into the Si₀.₇₅Ge₀.₂₅ from interface 1, the upper (001) face of Si₀.₇₅Ge₀.₂₅ under SiO₂", "stack": "HfO₂/SiO₂ on Si₀.₇₅Ge₀.₂₅(001)", "series": ["XPS lines: one dangling bond's passivants (at H102, a dangling bond on Si, backed by one Ge, one O and one Si) in a stack of HfO₂/SiO₂ on Si₀.₇₅Ge₀.₂₅(001), by the passivant", "XPS lines: P in place of the Si on the dangling bonds in a stack of HfO₂/SiO₂ on Si₀.₇₅Ge₀.₂₅(001)", "XPS lines: P in place of the X (X is the site's own atom), at the dangling bond that H102 leaves in a stack of HfO₂/SiO₂ on Si(001), and in stacks of the same bonding, by the channel's share of Ge"], "model": "The clean cell has 289 atoms and is 10.9 × 10.9 Å in the plane. It repeats 16 Å of Si₀.₇₅Ge₀.₂₅, 6 Å of amorphous SiO₂, 10 Å of amorphous HfO₂ and 6 Å of amorphous SiO₂, with no vacuum. The cell is a periodic stack of 16 Å of Si₀.₇₅Ge₀.₂₅(001), at Si's r²SCAN lattice in the plane, and 10 Å of amorphous HfO₂, of about 9.5 g/cm³, with 6 Å of amorphous SiO₂ between them on each side. The alloy is ordered, and its outermost plane on each face is all Si. The channel's two faces have 24 Si–O and 4 Si–H bonds, and 2 Si–Si between their own atoms. The film has just enough oxygen to close every shell. The learned potentials NEP89 and PET-MAD melted the film and cooled it over about 160 ps, with restraints that kept the faces' chosen bonds, the layers and a small dipole, and kept it from crystallising. It was chosen from several such quenches for a clean gap and a weak field in the channel, in r²SCAN, as HfO₂/SiO₂ on Si(001), whose elements were then changed. r²SCAN made and undid 12 defects in it, to let it settle, and relaxed its atoms and its period. A real interface has many local structures, and this is only one model.", "method": "XPS binding energies by ΔSCF in VASP 6.6.1, with plane waves to 420 eV and PAW potentials, in the screened hybrid HSE06, the meta-GGA r²SCAN and the GGA PBEsol, each self-consistent. A binding energy is the total energy with one core electron taken from one atom, less the ground state's, with the atoms held. The valence electrons relax about the hole. The hole is spherical and has no spin, and the other core electrons are frozen, so there are no multiplets, spin–orbit splittings, satellites or widths. The structures were relaxed beforehand in our DFT code's HSE06. The runs have the one k-point (¼, ¼, ¼). The electron leaves the cell, and the hole's periodic images are removed by this study's own solution of Komsa and Pasquarello's model, with the layers' calculated optical permittivities. That leaves a lone hole at its nearest interface, with the thick layer on each side going on for ever, and with any layer of under 8.5 Å between them as it is. No layer has free carriers. The defect has the lowest form that a search found near its site, from starts that were built by rule or proposed by learned potentials. It's named as it was built, and its bonds show what it became. Only a few of the added and near atoms have a hole. Most near ones were picked for a bond to an added atom or for the largest change of their potential in our DFT code, so they aren't typical. Each charge has the spin that a search for lower electronic states found in our DFT code, and keeps it with the hole. Of the charges that stayed at the defect, those given are up to three that HSE06 has lowest as the Fermi level crosses the gap of Si₀.₇₅Ge₀.₂₅, with the one at its top, and the neutral one of a bare O vacancy. None under −4 was tried, and those over +4 only for some impurities and added protons. The defect's own images are removed by that model too, with static permittivities, and its cell is lined up with the clean stack at the far atoms. The PAW files are Ge_d_GW, H, Hf_sv_GW, O, P_GW and Si_GW. VASP's warning from BRMIX comes once, as a charged cell's run starts from neutral atoms' densities, and is harmless there. Where mixing didn't settle, a run went on by direct minimisation, and any error from FEXCP is that first try's.", "known_errors": "Against measurements, this study's HSE06 values (r²SCAN's at metals) were off on average by 0.32 eV (28.4%) in 55 shifts of atoms at interfaces or defects (with the right sign in 50 of the 51 of 0.3 eV or more), 0.33 eV (12.1%) in 16 shifts between layers (with the right sign in 16 of the 16 of 0.3 eV or more) and 0.42 eV (42% of a typical shift of 1 eV) in 38 lines counted from another element's or from a metal's Fermi level. Our marks are 25% with nine right signs in ten for each of the first two groups, and 0.5 eV for the third. By those, the first misses. Without GeO₂'s values, whose miss led us to change Ge's PAW file, the first group was 0.29 eV (26.6%) off, and the first misses. 49 more measured values have no calculated one. A measured peak's assignment to a bonding is itself often inferred, and some were measured on another shell, as Ga's and Ge's 3d. Of the shifts in the first two groups, Si's 36 were 0.20 eV (10.8%) off; O's 12 were 0.50 eV (32.1%) off. As a test of the frozen core, HSE06's shifts between gas molecules were set against all-electron ΔSCF in PySCF: P 2p was, on average over 2 shifts, 0.44 eV (8%) too large; Si 2p was, on average over 5 shifts, 0.26 eV (12%) too large; O 1s was, on average over 15 shifts, 0.02 eV (1%) off. In r²SCAN, a cell of twice the area moved six shifts in three clean stacks by up to 0.04 eV (4% of a shift of 1 eV), and a 4 × 4 mesh of k-points by up to 0.01. A shift between two layers includes this model's interface dipole. Its error can only be judged from the band offsets, which have the functional's own error too. In our DFT code's HSE06 its barrier for holes from amorphous HfO₂ into amorphous SiO₂, as a mean over its interfaces, is 0.54 eV (53%) under the median of 2 laboratories' measurements. Over this study's defects the size checks average 0.02, 0.03 and 0.07 eV at charges 0, ±1 and ±2 (about 9, 3 and 6% of the initial-state changes), though far-reaching forms have none. At ±3 and ±4, where few have one, the correction for the defect's images averages 0.4 eV (25%). No higher charge has one, so those are the least sure. ", "notes": ["A hole and its periodic images can pull an empty level under the filled ones, and the lowest state then has electrons in that level, which sudden photoemission need not put there. Where that happened or was likely, or the run didn't settle, the value is instead that of the state which direct minimisation reaches from the ground state's orbitals, with no empty bands, of which VASP warns. That is so in r²SCAN and PBEsol for O212 in the clean stack, O247 in the clean stack and O142 in the clean stack."], "conventions": "A shift is positive where the binding energy is higher, and counts from a layer's mean line in the clean stack: Si 2p from that of the Si₀.₇₅Ge₀.₂₅ and O 1s from that of the amorphous SiO₂ between interfaces 1 and 2. A mean line is that of the layer's regular inner atoms, with their mean initial state and the mean screening of up to three of them. A shift's initial-state part is that of the core's Kohn–Sham level in the ground state, and its final-state part is the rest, which comes from how the hole is screened. Each binding energy is calculated as a difference from the same line in a gas, and put on an absolute scale by the measured P 2p₃/₂ at 136.87 eV in PH₃ (as given in Perry, J. Am. Chem. Soc., 97, 4899, 1975, on an old scale that is probably about 0.2 eV low), Si 2p at 107.3 eV in SiH₄ (as given in Ozaki, arXiv:1607.05544, 2016) and O 1s at 539.9 eV in H₂O (as given in Huang, J. Chem. Theory Comput., 20, 7990, 2024). A shift uses no measured value. The valence edge of Si₀.₇₅Ge₀.₂₅ is its bulk's, at the layer's middle in the clean stack, in each functional's own bands, and a crystal's includes spin–orbit coupling. Its distance from this cell's last filled level is our DFT code's, with r²SCAN's for PBEsol. A measurement from the Fermi level is higher by that level's height over the edge. An IAO charge is an atom's charge in our DFT code's intrinsic atomic orbitals, in HSE06, without the hole. Atoms keep their numbers in the clean stack. A depth counts from the plane that divides two layers, which an interface's own atoms can lie on either side of. Interface 1 is the upper (001) face of Si₀.₇₅Ge₀.₂₅ under SiO₂. Interface 2 is the first interface of SiO₂ with HfO₂. Interface 3 is the second interface of SiO₂ with HfO₂. Interface 4 is the lower (001) face of Si₀.₇₅Ge₀.₂₅ under SiO₂. Added atoms follow the last. A change is an atom's binding energy with the defect, less its own in the clean stack. Places in Å count from the defect's centre, with z across the layers.", "mean_lines_of_the_clean_stack": [{"line": "Si 2p", "layer": "Si₀.₇₅Ge₀.₂₅", "inner_atoms": 48, "of_which_a_hole_counts_in_the_mean": 1, "shift_eV": "the zero", "Si 2p binding energy from the valence edge of Si₀.₇₅Ge₀.₂₅, eV": {"HSE06": 99.41, "r²SCAN": 99.54, "PBEsol": 99.83}, "standard_deviation_of_their_initial_state_shifts_in_PBEsol_eV": 0.08, "slope_of_the_layer's_initial_state_shifts_along_z_in_PBEsol_eV_per_nm": 0.04, "part of the line that is screening by the other layers, in the continuum model, eV": 0.02}, {"line": "Si 2p", "layer": "amorphous SiO₂ between interfaces 1 and 2", "inner_atoms": 9, "of_which_a_hole_counts_in_the_mean": 3, "shift_eV": {"HSE06": 3.74, "r²SCAN": 3.82, "PBEsol": 3.44}, "Si 2p binding energy from the valence edge of Si₀.₇₅Ge₀.₂₅, eV": {"HSE06": 103.14, "r²SCAN": 103.36, "PBEsol": 103.27}, "standard_deviation_of_their_initial_state_shifts_in_PBEsol_eV": 0.21, "slope_of_the_layer's_initial_state_shifts_along_z_in_PBEsol_eV_per_nm": -0.34, "part of the line that is screening by the other layers, in the continuum model, eV": -0.55}, {"line": "O 1s", "layer": "amorphous SiO₂ between interfaces 1 and 2", "inner_atoms": 14, "of_which_a_hole_counts_in_the_mean": 3, "shift_eV": "the zero", "O 1s binding energy from the valence edge of Si₀.₇₅Ge₀.₂₅, eV": {"HSE06": 532.23, "r²SCAN": 532.53, "PBEsol": 532.67}, "standard_deviation_of_their_initial_state_shifts_in_PBEsol_eV": 0.16, "slope_of_the_layer's_initial_state_shifts_along_z_in_PBEsol_eV_per_nm": -0.34, "part of the line that is screening by the other layers, in the continuum model, eV": -0.55}, {"line": "O 1s", "layer": "amorphous HfO₂", "inner_atoms": 27, "of_which_a_hole_counts_in_the_mean": 3, "shift_eV": {"HSE06": -1.34, "r²SCAN": -1.39, "PBEsol": -1.31}, "O 1s binding energy from the valence edge of Si₀.₇₅Ge₀.₂₅, eV": {"HSE06": 530.89, "r²SCAN": 531.14, "PBEsol": 531.36}, "standard_deviation_of_their_initial_state_shifts_in_PBEsol_eV": 0.23, "slope_of_the_layer's_initial_state_shifts_along_z_in_PBEsol_eV_per_nm": 0.02, "part of the line that is screening by the other layers, in the continuum model, eV": 0.01}, {"line": "Si 2p", "layer": "amorphous SiO₂ between interfaces 3 and 4", "inner_atoms": 8, "of_which_a_hole_counts_in_the_mean": 3, "shift_eV": {"HSE06": 3.93, "r²SCAN": 4.02, "PBEsol": 3.61}, "Si 2p binding energy from the valence edge of Si₀.₇₅Ge₀.₂₅, eV": {"HSE06": 103.34, "r²SCAN": 103.55, "PBEsol": 103.44}, "standard_deviation_of_their_initial_state_shifts_in_PBEsol_eV": 0.53, "slope_of_the_layer's_initial_state_shifts_along_z_in_PBEsol_eV_per_nm": -0.11, "part of the line that is screening by the other layers, in the continuum model, eV": -0.56}, {"line": "O 1s", "layer": "amorphous SiO₂ between interfaces 3 and 4", "inner_atoms": 16, "of_which_a_hole_counts_in_the_mean": 3, "shift_eV": {"HSE06": 0.05, "r²SCAN": 0.04, "PBEsol": 0.03}, "O 1s binding energy from the valence edge of Si₀.₇₅Ge₀.₂₅, eV": {"HSE06": 532.28, "r²SCAN": 532.57, "PBEsol": 532.7}, "standard_deviation_of_their_initial_state_shifts_in_PBEsol_eV": 0.33, "slope_of_the_layer's_initial_state_shifts_along_z_in_PBEsol_eV_per_nm": -0.11, "part of the line that is screening by the other layers, in the continuum model, eV": -0.55}], "the_same_atoms_in_the_clean_stack": [{"atom": "Si88", "place": "1.8 Å into the Si₀.₇₅Ge₀.₂₅ from interface 1", "bonds_angstrom": {"Si91": 2.32, "Si75": 2.356, "Si96": 2.364, "Ge80": 2.405}, "iao_charge": -0.14, "Si 2p shift, eV": {"HSE06": -0.14, "r²SCAN": -0.14, "PBEsol": -0.14}, "parts_of_PBEsol's_shift_eV": {"initial_state": -0.25, "final_state": 0.11}}, {"atom": "O97", "place": "0.1 Å into the Si₀.₇₅Ge₀.₂₅ from interface 1", "bonds_angstrom": {"Si94": 1.649, "Si91": 1.66}, "bond_angles_degrees": [144], "iao_charge": -0.89, "O 1s shift, eV": {"HSE06": -1.02, "r²SCAN": -0.99, "PBEsol": -0.98}, "parts_of_PBEsol's_shift_eV": {"initial_state": 0.07, "final_state": -1.05}}], "with_the_defect": [{"charge": "0", "net_spin_moment_mu_B": 0, "Fermi levels at which our DFT code's HSE06 has it lowest of the charges that stayed at the defect, in eV over the valence edge of Si₀.₇₅Ge₀.₂₅ where that layer comes nearest, in a gap of 0.91 eV": [0.0, 0.91], "place": "0.5 Å into the Si₀.₇₅Ge₀.₂₅ from interface 1", "new_bonds_angstrom": {"Ge81–P290": 2.33, "Si88–P290": 2.28, "O97–P290": 1.66}, "atoms_with_a_hole": [{"atom": "P290", "which": "added", "place": "0.5 Å into the Si₀.₇₅Ge₀.₂₅ from interface 1", "bonds_angstrom": {"O97": 1.658, "Si88": 2.285, "Ge81": 2.333}, "bond_angles_degrees": [102, 102, 106], "iao_charge": 0.37, "P 2p₃/₂ binding energy from the valence edge of Si₀.₇₅Ge₀.₂₅, eV": {"HSE06": 129.74, "r²SCAN": 129.92, "PBEsol": 130.08}}, {"atom": "Si88", "which": "bonded to the added P", "place": "1.8 Å into the Si₀.₇₅Ge₀.₂₅ from interface 1", "bonds_angstrom": {"P290": 2.285, "Si75": 2.367, "Si96": 2.383, "Ge80": 2.398}, "iao_charge": -0.01, "Si 2p shift, eV": {"HSE06": 0.12, "r²SCAN": 0.11, "PBEsol": 0.09}, "parts_of_PBEsol's_shift_eV": {"initial_state": 0.01, "final_state": 0.08}, "change_eV": {"HSE06": 0.26, "r²SCAN": 0.26, "PBEsol": 0.23}, "parts_of_PBEsol's_change_eV": {"initial_state": 0.26, "final_state": -0.03}}, {"atom": "O97", "which": "bonded to the added P", "place": "0.1 Å into the Si₀.₇₅Ge₀.₂₅ from interface 1", "bonds_angstrom": {"Si94": 1.658, "P290": 1.658}, "bond_angles_degrees": [152], "iao_charge": -0.85, "O 1s shift, eV": {"HSE06": -0.93, "r²SCAN": -0.89, "PBEsol": -0.88}, "parts_of_PBEsol's_shift_eV": {"initial_state": 0.39, "final_state": -1.27}, "change_eV": {"HSE06": 0.09, "r²SCAN": 0.1, "PBEsol": 0.1}, "parts_of_PBEsol's_change_eV": {"initial_state": 0.32, "final_state": -0.22}}], "near_atoms_angstrom": {"P290": [0.0, 0.0, 0.0], "O97": [-1.15, -1.14, 0.36], "Si88": [-1.19, 1.47, -1.29], "Ge81": [1.4, -1.16, -1.47], "O129": [-0.89, 0.65, 2.82], "Si94": [-2.26, -2.29, -0.09], "O272": [1.02, -1.29, 2.88], "Si217": [-0.43, -0.78, 3.45], "Si96": [-2.68, 2.51, 0.25], "Si90": [2.53, -2.75, -0.14], "O101": [2.98, -1.97, 1.21], "Ge80": [-2.64, 0.18, -2.69], "Ge73": [0.07, -2.62, -2.82], "O107": [-2.04, 2.78, 1.75], "Si175": [-1.15, 2.23, 2.99], "Si76": [2.88, 0.27, -2.64], "Si75": [0.13, 2.87, -2.67]}, "PBEsol's initial-state changes of the near atoms' lines, with no hole, eV": {"O97 1s": 0.32, "Si88 2p": 0.26, "Ge81 2p": 0.19, "O129 1s": -0.06, "Si94 2p": 0.06, "O272 1s": -0.05, "Si217 2p": -0.06, "Si96 2p": 0.0, "Si90 2p": 0.03, "O101 1s": 0.0, "Ge80 2p": -0.01, "Ge73 2p": 0.01, "O107 1s": -0.02, "Si175 2p": -0.04, "Si76 2p": 0.04, "Si75 2p": 0.03}}], "agreement_of_the_functionals_on_the_changes": {"margin": 0.1, "all methods": {"on_each_atom's_sign": {"agree": 1, "disagree": 0, "too_close_to_tell": 1}, "on_each_pair's_order": {"agree": 1, "disagree": 0}}, "r²SCAN against HSE06": {"on_each_atom's_sign": {"agree": 1, "disagree": 0, "too_close_to_tell": 1}, "on_each_pair's_order": {"agree": 1, "disagree": 0}, "mean_difference": 0.005, "mean_absolute_difference_as_percent_of_the_mean_size": 2.9, "mean_absolute_difference_in_changes_between_atoms_as_percent_of_their_mean_size": 5.9}, "PBEsol against HSE06": {"on_each_atom's_sign": {"agree": 1, "disagree": 0, "too_close_to_tell": 1}, "on_each_pair's_order": {"agree": 1, "disagree": 0}, "mean_difference": -0.01, "mean_absolute_difference_as_percent_of_the_mean_size": 11.4, "mean_absolute_difference_in_changes_between_atoms_as_percent_of_their_mean_size": 23.5}}, "median minutes for one hole on 32 CPUs, with each functional starting from the last one's orbitals": {"PBEsol": 15.5, "r²SCAN": 12.4, "HSE06": 81.7}, "run_times": ["single points of the ground state in VASP, in PBEsol, then r²SCAN, then HSE06, 2 runs (288 to 289 atoms): 5,301 to 9,617 s each on 32 vCPUs (AMD EPYC).", "single points with a core hole in VASP, in PBEsol, then r²SCAN, then HSE06, 21 runs (288 to 289 atoms): 3,864 to 10,759 s each on 32 vCPUs (AMD EPYC, Intel Xeon).", "single points with a core hole and no empty bands in VASP, from PBEsol's ground state, in PBEsol, then r²SCAN, 3 runs (289 atoms): 1,570 to 3,064 s each on 32 vCPUs (AMD EPYC, Intel Xeon)."]}